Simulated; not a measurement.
{"formula": "RbFe2AuI8", "space_group": "C2/m", "property": "Mössbauer parameters", "of": {"nucleus": "197Au"}, "method": {"name": "r²SCAN+rVV10", "program": "dft", "known_error": "Those of linear gold(I) were 11 to 38% too small, and those of square-planar gold(III) up to 1.9 mm/s off, most of all where the measured one is near zero. These runs use the DFT code's usual PAW data, as the ground state did."}, "notes": ["The hyperfine field rests on the calculated magnetic order, leaves out its orbital and dipolar parts, which can be as large, and isn't given as a value. It has hardly been tested at this nucleus, and may be several times off.", "Spin–orbit coupling is left out, which can move the gradients at and beside Au and I. In our tests it moved some heavy elements' by next to nothing, and Bi's in Bi₂Se₃ by over half.", "The gradients are those of the magnetic state, whose order, uneven filling of the orbitals or slight distortion can give a site a gradient or an asymmetry that the structure's symmetry forbids.", "The line was fitted to shifts from −1.47 to +2.45 mm/s, so one outside that range may be further off.", "The remaining notes are on the crystal's structure and ground state.", "In our tests on five chlorides and bromides, the gap in r²SCAN with a U was up to 1.5 eV too narrow.", "r²SCAN+U+rVV10 can choose the wrong magnetic order, or give one to a crystal that really has none."], "caution": "The crystal's structure or ground state is in some doubt; see the notes after the results.", "structure": {"cell": {"a": 11.242, "b": 8.381, "c": 10.473, "beta": 99.52}, "sites": [["Rb", "2a", 0, 0, 0], ["Fe", "4i", 0.3879, 0, 0.7247], ["Au", "2c", 0, 0, 0.5], ["I", "4i", 0.2394, 0, 0.5005], ["I", "4i", 0.3113, 0, 0.941], ["I", "8j", 0.0278, 0.2581, 0.7141]], "relaxed_in": "r²SCAN+U+rVV10 (U = 2.5 eV on Fe)", "starting_structure": "a calculated one from the Alexandria database"}, "values": {"sites": {"Au": {"isomer_shift_mm_per_s": null, "quadrupole_splitting_mm_per_s": -1.74, "Vzz_1e21_V_per_m2": -16.0, "asymmetry": 0.41, "Vzz_axis": "along a (towards a neighbouring I)", "contact_hyperfine_field_T": null}}}, "ground_state": {"method": "r²SCAN+U+rVV10", "program": "dft", "energy_above_hull_meV_per_atom": 122, "magnetic_order": "antiferromagnetic"}, "notes_on_the_results": {"notes": ["The parameters are for atoms at rest. Velocities are for the γ ray of 77.3 keV. They are calculated without the U, on the structure and in the magnetic order that r²SCAN+U+rVV10 gave. The splitting has the sign of eQVzz, for the ground level's tabulated quadrupole moment Q of +547 mb (Stone, IAEA, INDC(NDS)-0833, 2021).", "At Au the isomer shift comes out as −2.29 mm/s.", "At Au the calculation gives a contact hyperfine field of zero.", "By Löwdin's projections in the DFT code, Au's d orbitals hold 9.76 electrons, and dxy + dx²−y² − (dxz + dyz)/2 − dz² is +0.11, with z along the axis of Vzz. These counts move charge from anions to cations, so they compare only between sites with like neighbours, and to about 0.03 electron. A positive imbalance makes Vzz more positive, but uneven p orbitals, which aren't counted, often outweigh it.", "The isomer shift is against a source in Pt, from the density at the nucleus by a straight line that is fitted to the measured shifts of 12 sites. It misses those by nearly a fifth of their range, so the shift isn't given as a value.", "The remaining notes are on the crystal's structure and ground state.", "The electrons with a U may settle in several states, and this is the lowest that a search found in this cell."]}, "run_times": {"this_property": ["r²SCAN+rVV10 single point with electric field gradients (12 atoms, 96 k-points, spin-polarised): 71 s on 16 vCPUs (Intel Xeon).", "r²SCAN+rVV10 single point (12 atoms, 24 k-points, spin-polarised): 5.3 min on 4 vCPUs (Intel Xeon).", "r²SCAN+rVV10 single point, 2 runs (12 atoms, 96 k-points, spin-polarised): 2.2 to 2.7 min each on 16 vCPUs (Intel Xeon).", "Together these used 2.0 vCPU-hours."]}}